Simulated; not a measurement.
{"formula": "BaCaAu4Bi2", "space_group": "R-3m", "property": "optical response and colour of a metal", "method": {"name": "r²SCAN+rVV10", "program": "dft", "known_error": "In our tests on 21 metals, its reflectance near 633 nm missed the measured one by 4 percentage points in the median, but by 19 to 28 in copper, TiN and AuAl₂, and in an earlier test by 38 in VN."}, "notes": ["The spectrum is that of independent particles, without local fields or spin–orbit coupling. The free electrons' damping isn't calculated, but taken as 0.1 eV. The transitions between bands are smeared by 0.1 eV, and their lifetimes, which would smooth peaks and dips, are left out.", "A reflectance is a flat surface's at normal incidence, and the colour is that of its mirror reflection in daylight. They and ε are means over polarisations. The film is free-standing and has that mean ε, and the sunlight is AM1.5G. The sphere is far smaller than the wavelength, and a value for a range is a mean over photon energy. The dip is the lowest clear local minimum from 390 to 750 nm, and its place is only rough.", "r²SCAN+rVV10 puts the filled d bands of Au too high, so any transitions from them begin too low, in a true metal by some tenths of an eV.", "The lowest plasmon is taken as the first energy at which ε₁ rises through zero with an ε₂ under 2, or under 5 if that zero is sharp. The strongest peak of energy loss can lie far higher. Over 8 eV ε₁ often grazes zero, so the plasmon can be many eV wide, and another zero could have counted. Its energy hasn't been tested against measurement."], "values": {"unscreened_plasma_energy_of_free_electrons_eV": 4.85, "least_unscreened_plasma_energy_over_polarisations_eV": 3.35, "polarisation_of_plasmon_and_onset": "across c", "lowest_plasmon_eV": 11.33, "interband_onset_eV": null, "reflectance_percent": {"450 nm": 45, "550 nm": 57, "633 nm": 64, "650 nm": 64}, "permittivity_at_633_nm": {"ε1": -8.6, "ε2": 15}, "dip_in_reflectance": {"wavelength_nm": 460, "reflectance_percent": 44}, "interband_ε2": {"0.5 eV": 75, "0.75 eV": 50, "1 eV": 33, "1.25 eV": 27, "1.5 eV": 19, "2 eV": 14, "3 eV": 10, "5 eV": 6.5}, "plasmonic_quality_−ε1/ε2_at_633_nm": 0.58, "colour_CIELAB": {"L*": 80, "a*": 5, "b*": 11, "C*": 12}, "sunlight_absorbed_by_an_opaque_piece_percent": 36, "daylight_through_a_10_nm_film_percent": 37, "width_of_hyperbolic_range_eV": 0.0, "absorption_of_a_small_sphere_in_water_um2_per_um3": {"400 to 700 nm": 23, "700 to 1350 nm": 4.7}, "mean_interband_ε2_from_800_to_2500_nm": 38}, "structure": {"cell": {"a": 5.034, "c": 27.338}, "sites": [["Ba", "3a", 0, 0, 0], ["Ca", "3b", 0, 0, 0.5], ["Au", "6c", 0, 0, 0.1345], ["Au", "6c", 0, 0, 0.393], ["Bi", "6c", 0, 0, 0.2446]], "relaxed_in": "r²SCAN+rVV10", "starting_structure": "a calculated one from the Alexandria database"}, "ground_state": {"method": "r²SCAN+rVV10", "program": "dft", "energy_above_hull_meV_per_atom": 136, "magnetic_order": "none"}, "notes_on_the_results": {"notes": ["The free electrons' plasma energy is 4.85 eV (5.4 across c and 3.3 along c). The plasmon is given for light polarised across c, where the crystal conducts best. That polarisation's ε₁ first rises through zero at 4.03 eV, but with an ε₂ of 6.9 that is too damped to count as a plasmon. The lowest zero that is sharp, or has little loss, is the plasmon at 11.33 eV.", "For light polarised across c, the ε₂ of the transitions between bands is already over 1 at 0.3 eV, the lowest energy that is looked at, so no onset is given. A clear window, in which it stays under 1 just above the plasmon, is looked for only where the plasmon lies under 5 eV.", "At 633 nm, by axis, ε is −11 + 13i across c and −3.9 + 20i along c. Depending on the polarisation, it reflects 68% across c and 58% along c, a contrast of 10 points.", "The absorption of a small sphere of it in water has no strong, clear peak between 0.5 and 5 eV, but rises to 67 μm² per μm³ by 5 eV. The sphere's plasmon needs ε₁ near −3.5 and a small ε₂.", "From 4.82 eV to 5.35 eV, ε₁ is negative for one polarisation and positive for another, and that is the widest of several such stretches. But to count as hyperbolic it has to be larger in size than ε₂ in both, and no such range is 0.05 eV wide. Within that stretch it comes nearest at 5.08 eV, where ε is −0.92 + 6.8i across c and 0.64 + 6.3i along c."]}, "run_times": {"this_property": ["r²SCAN+rVV10 single point with independent-particle optics (8 atoms, 392 k-points, 130 bands, k·p interpolation between the k-points): 65 s on 4 vCPUs (AMD EPYC)."]}}